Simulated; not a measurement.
{"formula": "KAgSe", "space_group": "P6_3/mmc", "property": "effective masses", "method": {"name": "r²SCAN+rVV10 without spin–orbit coupling or phonons, as the bare bands' conductivity masses, averaged over each edge's carriers at 300 K", "program": "The DFT code and BoltzTraP2 26.3.1"}, "notes": ["A carrier's mass is the harmonic mean over directions.", "The distance to the next band is the least at one k-point, among the states within 0.1 eV of the edge.", "Spin–orbit coupling splits a degenerate valence top, and can make the holes' density-of-states mass lighter.", "The remaining notes are on the crystal's structure and ground state.", "r²SCAN+rVV10 puts Cu's and Ag's filled d levels too high, so such a compound's gap is typically 0.6 to 1.1 eV too narrow, and can close."], "caution": "Some of these results are doubtful; see the notes after them.", "values": {"electron_mass_mₑ": 0.11, "electron_masses_by_direction_mₑ": {"in the ab plane": 0.079, "along c": 0.41}, "electron_density_of_states_mass_mₑ": 0.13, "effective_density_of_conduction_states_at_300_K_per_cm3": 1.1e+18, "conduction_bottom_at": "Γ", "distance_to_the_next_conduction_band_eV": 0.87, "hole_mass_mₑ": 0.41, "hole_masses_by_direction_mₑ": {"in the ab plane": 0.28, "along c": 4.6}, "hole_density_of_states_mass_mₑ": 1.1, "effective_density_of_valence_states_at_300_K_per_cm3": 2.7e+19, "valence_top_at": "Γ", "distance_to_the_next_valence_band_eV": 0.0}, "structure": {"cell": {"a": 4.523, "c": 8.952}, "sites": [["K", "2a", 0, 0, 0], ["Ag", "2c", "1/3", "2/3", 0.25], ["Se", "2d", "1/3", "2/3", 0.75]], "relaxed_in": "r²SCAN+rVV10", "starting_structure": "a calculated one from the Alexandria database"}, "ground_state": {"method": "r²SCAN+rVV10", "program": "dft", "energy_above_hull_meV_per_atom": 0, "magnetic_order": "none"}, "notes_on_the_results": {"notes": ["Two bands meet at the valence top, to within 5 meV.", "The gap of these bands, 0.58 eV, is well under HSE06's with spin–orbit coupling, 1.10, so a light band's mass is probably too light."], "on_the_method": {"known_error": "These bands' gap is far from HSE06's, which our tests don't cover, and a light band's mass can then be off by a factor of two or more."}}, "run_times": {"this_property": ["r²SCAN+rVV10 single point with band energies, 4 runs (6 atoms, 196 k-points): from 10 s (bands at 36 k-points) to 18 s (bands at 123 k-points) on 4 vCPUs (Intel Xeon), summing to 56 s.", "r²SCAN+rVV10 single point with band energies, 2 runs (6 atoms, 196 k-points, bands at 320 k-points): 7 s each on 16 vCPUs (Intel Xeon).", "BoltzTraP2, band interpolation and Boltzmann transport (6 atoms, 5 bands, 243 irreducible k-points): 16 s on 4 vCPUs (AMD EPYC).", "Together these used 8.5 vCPU-minutes."]}}